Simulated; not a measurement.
{"formula": "AuScS2", "space_group": "P2/c", "property": "effective masses", "method": {"name": "r²SCAN without spin–orbit coupling or phonons, as the bare bands' conductivity masses, averaged over each edge's carriers at 300 K", "program": "The DFT code and BoltzTraP2 26.3.1", "known_error": "In our tests against HSE06 with spin–orbit coupling, r²SCAN's mean masses were 8% off for the electrons of 12 semiconductors and 13% off for the holes of nine, which were mostly too light."}, "notes": ["A carrier's mass is the harmonic mean over directions.", "The distance to the next band is the least at one k-point, among the states within 0.1 eV of the edge.", "Spin–orbit coupling on its heavy atoms can change the masses markedly.", "Coordinates of k are in the reciprocal axes of the conventional cell.", "The remaining notes are on the crystal's structure and ground state.", "The gap in r²SCAN is typically 20 to 30% too narrow, by our tests."], "values": {"electron_mass_mₑ": 0.55, "electron_masses_by_direction_mₑ": {"at 14° from a": 0.3, "at 14° from the normal to the ab plane": 0.77, "along b": 1.1}, "electron_density_of_states_mass_mₑ": 1.1, "effective_density_of_conduction_states_at_300_K_per_cm3": 2.9e+19, "conduction_bottom_at": "near k = (0.45, 0.48, −0.54)", "distance_to_the_next_conduction_band_eV": 0.0, "hole_mass_mₑ": 0.62, "hole_masses_by_direction_mₑ": {"along c": 0.33, "normal to the bc plane": 1.1, "along b": 1.2}, "hole_density_of_states_mass_mₑ": 1.1, "effective_density_of_valence_states_at_300_K_per_cm3": 3e+19, "valence_top_at": "zone-boundary point k = (0.5, 0, 0)", "distance_to_the_next_valence_band_eV": 0.03}, "structure": {"cell": {"a": 7.023, "b": 3.821, "c": 6.576, "beta": 100.47}, "sites": [["Au", "2a", 0, 0, 0], ["Sc", "2f", 0.5, 0.2351, 0.25], ["S", "4g", 0.3027, 0.2557, 0.5443]], "relaxed_in": "r²SCAN", "starting_structure": "a calculated one from the Alexandria database"}, "ground_state": {"method": "r²SCAN", "program": "dft", "energy_above_hull_meV_per_atom": 47, "magnetic_order": "none"}, "run_times": {"this_property": ["r²SCAN single point with band energies, 2 runs (8 atoms, 54 k-points): 8 s (bands at 1 k-point) and 16 s (bands at 88 k-points) on 4 vCPUs (Intel Xeon).", "r²SCAN single point with band energies, 4 runs (8 atoms, 54 k-points): from 7 s (bands at 250 k-points) to 12 s (bands at 320 k-points) on 16 vCPUs (Intel Xeon), summing to 41 s.", "BoltzTraP2, band interpolation and Boltzmann transport (8 atoms, 4 bands, 582 irreducible k-points): 6 s on 4 vCPUs (Intel Xeon).", "Together these used 13 vCPU-minutes."]}}